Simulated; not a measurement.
{"formula": "CuZn3Al12", "space_group": "P4/mmm", "property": "plasma frequency and Fermi velocity", "method": {"name": "r²SCAN", "program": "The DFT code and BoltzTraP2 26.3.1", "known_error": "In our tests on 28 metals, its plasma frequencies missed the measured ones by 13% in the median and were mostly too high, most of all in the magnets Fe and FeSn, at 1.7 and 2.6 times the measured."}, "notes": ["BoltzTraP2 interpolated the bands from 3750 irreducible k-points. The sums over the Fermi surface are at 300 K, without spin–orbit coupling. The plasma frequency is Drude's, unscreened. All electrons are taken to have one mean free path λ, which isn't calculated. Correlations that make electrons heavier are left out."], "structure": {"cell": {"a": 3.953, "c": 15.793}, "sites": [["Cu", "1a", 0, 0, 0], ["Zn", "1b", 0, 0, 0.5], ["Zn", "2g", 0, 0, 0.2485], ["Al", "1c", 0.5, 0.5, 0], ["Al", "1d", 0.5, 0.5, 0.5], ["Al", "2h", 0.5, 0.5, 0.247], ["Al", "4i", 0, 0.5, 0.1202], ["Al", "4i", 0, 0.5, 0.3741]], "relaxed_in": "r²SCAN", "starting_structure": "a calculated one from the Alexandria database"}, "values": {"plasma_frequency_eV": 10.38, "rms_fermi_velocity_1e5_m_per_s": 13.2, "resistivity_times_mean_free_path_1e-16_ohm_m2": 6.41, "lowest_plasma_frequency_eV": 9.93, "highest_plasma_frequency_eV": 10.6, "resistivity_times_mean_free_path_along_best_axis_1e-16_ohm_m2": 6.17, "resistivity_times_mean_free_path_along_worst_axis_1e-16_ohm_m2": 6.95}, "ground_state": {"method": "r²SCAN", "program": "dft", "energy_above_hull_meV_per_atom": 63, "magnetic_order": "none"}, "notes_on_the_results": {"notes": ["The plasma frequency is 10.60 eV in the ab plane and 9.93 along c, with a root mean square of 10.38. On their own k-mesh, these sums have 0.36 states per eV and atom at the Fermi level.", "The resistivity times λ is 6.17 × 10⁻¹⁶ Ω m² in the ab plane and 6.95 along c, with a harmonic mean of 6.41."]}, "run_times": {"this_property": ["r²SCAN single point with band energies, 14 runs (16 atoms, 196 k-points): from 6 s (bands at 44 k-points) to 35 s (bands at 1,250 k-points) on 16 vCPUs (AMD EPYC), summing to 4.0 min.", "BoltzTraP2, band interpolation and Boltzmann transport, 5 runs (16 atoms): from 16 s (14 bands, 546 irreducible k-points) to 35 s (14 bands, 44 irreducible k-points) on 4 vCPUs (AMD EPYC), summing to 2.4 min.", "BoltzTraP2, band interpolation and Boltzmann transport (16 atoms, 14 bands, 3,750 irreducible k-points): 1.7 min on 32 vCPUs (AMD EPYC).", "Together these used 2.1 vCPU-hours."]}}